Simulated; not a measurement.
{"formula": "SrZnO2", "space_group": "Pnma", "property": "point defect", "of": {"defect": "Cl on O's site", "site": ["O", "4c", 0.2619, 0.25, 0.4585]}, "method": {"name": "HSE06 supercell at one k-point, with the atoms relaxed from where r²SCAN left them after a search in PBEsol, and corrected for its size, with r²SCAN's changes of energy in a larger supercell of 192 atoms", "program": "VASP 6.6.1, with our DFT code for the band gap and the permittivities, and pydefect 0.10.1 for the correction", "known_error": "Twenty donors' levels were 0.13 eV from measured ones on average, but the eight deeper than 0.1 eV were 0.3 off and the worst 1.2; those tests had no larger supercell and no relaxation in the hybrid."}, "notes": ["Only the nearest neighbours are listed, so longer bonds may be left out. An element's sites are numbered in the order in which the structure lists them.", "The remaining notes are on the crystal's structure and ground state.", "The gap in r²SCAN is typically 20 to 30% too narrow, by our tests."], "caution": "Some of these results are doubtful; see the notes after them.", "values": {"host_band_gap_eV": 3.83, "stable_charges": [1, 0], "transition_levels": [{"charges": "+1/0", "above_valence_band_eV": 3.8, "below_conduction_band_eV": 0.03, "kind": "shallow donor"}]}, "structure": {"cell": {"a": 5.818, "b": 3.337, "c": 11.331}, "sites": [["Sr", "4c", 0.1924, 0.25, 0.131], ["Zn", "4c", 0.2934, 0.25, 0.8688], ["O", "4c", 0.0489, 0.25, 0.7418], ["O", "4c", 0.2619, 0.25, 0.4585]], "relaxed_in": "r²SCAN", "starting_structure": "a measured one from the Crystallography Open Database"}, "ground_state": {"method": "r²SCAN", "program": "our DFT code", "energy_above_hull_meV_per_atom": 0, "magnetic_order": "none"}, "notes_on_the_results": {"notes": ["Charges from +1 to −1 were calculated, in a supercell of 96 atoms whose images lie 11.6 Å apart. There, at one mean-value k-point, away from Γ, VASP relaxed 22 defect structures with PBEsol, and then, with r²SCAN, the best at each charge that the defect held. A relaxation stops, often at its first step in the second functional, once it is predicted to gain under 4 meV more in the first or 8 meV in the second, and that gain is counted. One that runs out of steps may have up to 50 meV left. The size correction (after Kumagai and Oba) uses a static permittivity of 12.0 to 15.2 by axis. Each of two sites of O had its own search through the charges. The numbers here are for the site O2, on which the defect costs least in r²SCAN, to within 0.05 eV, at a charge of +1.", "VASP then relaxed the perfect cell and three of the defect's structures in HSE06, on the same lattice. The perfect cell's atoms moved by up to 0.02 Å, which gained 0.03 eV, and the defect's structures were given the same moves beforehand. The valence-band top is the perfect cell's highest level, moved by r²SCAN's step from its k-point to the true top. The gap of 3.83 eV is HSE06's by our DFT code on r²SCAN's structure, less the 0.01 eV by which relaxing narrowed it at the cell's k-point.", "With r²SCAN, VASP also relaxed the states that are stable or nearly so in a larger supercell, of 192 atoms whose images lie 15.1 Å apart, and corrected them likewise. That changed their energies by −0.02 eV at +1. HSE06 wasn't run in that cell, and its energies at those charges are given the same changes.", "As the Fermi level rises through the gap, the defect's charge goes from +1 to 0. (+1/0) is shallow: no deeper state of its electron was found, and a hydrogen-like model with a calculated band mass of 0.34 free-electron masses binds it by roughly 0.027 eV. No negative state was found to be stable in the gap (though the crossing (+1/−1) lies only 0.36 eV inside the conduction band).", "Counting from the valence-band top, the study from r²SCAN's energies, in HSE06's gap of 3.84 eV on r²SCAN's structure, has (+1/0) shallow, about 0.027 eV from the conduction-band bottom by a hydrogen-like model.", "At a charge of +1, it has 3 Zn at 2.38 to 3.11 Å and 4 Sr at 2.83 to 3.22 Å, where O had 2 Zn at 1.98 Å and 3 Sr at 2.58 to 2.69 Å, and lies 0.3 Å off the site.", "At a charge of −1 it can rearrange, but the best such structure that was found misses being stable by 0.75 eV where it comes nearest: it has 3 Zn at 2.37 to 3.15 Å and 4 Sr at 2.88 to 3.17 Å, where O had 3 Zn at 1.98 to 3.34 Å and 3 Sr at 2.58 to 2.69 Å, and lies 0.3 Å off the site, and one O atom has moved 1.4 Å off its site.", "In HSE06 some of the charge is in a band at a charge of 0, so that state is left out.", "The defect's own relaxation in HSE06 gained 0.01 eV at +1 and 0.02 eV at −1.", "At a charge of −1 the extra electrons spread widely from each of the search's usual starting structures that settled in PBEsol, whose conduction band lies too low. So three distorted starting structures were relaxed again at a k-point where that band lies 0.54 eV higher. The lowest structure that kept those electrons localised was relaxed in r²SCAN at the usual k-point, and kept them there too.", "The levels on the other site are only for information, and are from r²SCAN's energies in the first supercell, counted from HSE06's valence-band top. On O1 it costs 0.67 eV more in mid-gap, and has (+1/0) shallow, about 0.027 eV from the conduction-band bottom by a hydrogen-like model.", "These further numbers aren't settled. A state at a charge of 0 isn't counted, since some of the charge is in a band. If it is counted, then by HSE06's own states, at +1, 0 and −1, (+1/0) lies 0.55 eV inside the conduction band. The energy of so spread an electron depends on the cell. At its one k-point, the perfect crystal's lowest empty level lies 0.80 eV above the conduction-band bottom, and the electron gains up to 0.10 eV by exchange with itself.", "A shallow level's depth isn't the hybrid's own, since the model takes its mass and permittivity from the study in r²SCAN. HSE06 often makes so wide a gap too narrow, by a few tenths of an eV or, in the widest, by over 2 eV, so levels may lie further from one edge or both than is given, and one just inside the true gap may be missed.", "The remaining notes are on the crystal's structure and ground state.", "Learned potentials relaxed some other structures of this formula and put them higher, and DFT didn't calculate them, so one may still be lower."]}, "run_times": {"this_property": ["Our DFT code, r²SCAN single point (16 atoms, 40 k-points): 11 s on 4 vCPUs (Intel Xeon 6975P-C).", "Our DFT code, HSE06 single point with band energies (16 atoms, 40 k-points, bands at 3 k-points): 47 s on 16 vCPUs (AMD EPYC 9R45).", "Our DFT code, r²SCAN single point with band energies (16 atoms, 135 k-points, bands at 4 k-points): 17 s on 4 vCPUs (Intel Xeon 6975P-C).", "Our DFT code, r²SCAN DFPT Γ-point phonons, permittivity and Born charges with their ground state (16 atoms, 64 k-points, further k-points of its own for the field's response): 5 s on one H100 GPU.", "pydefect, finite-size charge corrections, 27 runs: 2 to 4 s each on 4 vCPUs, summing to 62 s.", "Its runs, timed or not, include those on the perfect crystal, and the semilocal search for the defect's structures."]}}